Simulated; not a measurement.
{"formula": "La4Sb2TeS", "space_group": "Imma", "property": "relaxed structure and formation energy", "method": {"name": "r²SCAN+rVV10", "program": "dft"}, "notes": ["A learned potential took the relaxation's first steps, and DFT finished it. No distortion of lower symmetry was looked for, except any that an order of spins or orbitals brings, so the crystal may be unstable against one.", "The values with spin–orbit coupling rest on a further run, with no atom moved. All the others leave it out.", "The hull is built from a list of measured and predicted phases of these elements, in the same method. Most of those were relaxed by a learned potential and then loosely by DFT, which in a few left the potential's cell as it was.", "The states at the Fermi level are averaged over about 0.1 eV.", "A label such as La1 counts that element's sites, in the structure's order.", "The formation energy is relative to double hcp La, rhombohedral Sb, trigonal Te and orthorhombic S₈.", "Our list of phases has no other structure of this formula, so none was compared."], "structure": {"cell": {"a": 8.98, "b": 9.006, "c": 12.722}, "sites": [["La", "8h", 0, 0.0041, 0.2571], ["La", "8i", 0.2379, 0.25, 0.4978], ["Sb", "4a", 0, 0, 0], ["Sb", "4c", 0.25, 0.25, 0.25], ["Te", "4d", 0.25, 0.25, 0.75], ["S", "4b", 0, 0, 0.5]], "relaxed_in": "r²SCAN+rVV10", "before_relaxation": {"source": "a calculated one from the Alexandria database", "space_group": "Imma", "cell": {"a": 9.018, "b": 9.026, "c": 12.757}, "sites": [["La", "8h", 0, 0.0038, 0.2576], ["La", "8i", 0.237, 0.25, 0.498], ["Sb", "4a", 0, 0, 0], ["Sb", "4c", 0.25, 0.25, 0.25], ["Te", "4d", 0.25, 0.25, 0.75], ["S", "4b", 0, 0, 0.5]]}}, "values": {"formation_energy_eV_per_atom": -1.809, "energy_above_hull_meV_per_atom": 61, "cohesive_energy_eV_per_atom": 5.32, "band_gap_eV": 0.0, "states_at_fermi_level_per_eV_per_atom": 0.41, "unenhanced_sommerfeld_coefficient_mJ_per_K2_per_mol_of_atoms": 0.95, "density_g_per_cm3": 6.19, "volume_Å3_per_atom": 32.15, "magnetic_order": "none", "formation_energy_with_spin_orbit_eV_per_atom": -1.81, "band_gap_with_spin_orbit_eV": 0.0, "states_at_fermi_level_with_spin_orbit_per_eV_per_atom": 0.4, "dimensions_of_bonding": 3, "is_polar": false, "nearest_neighbours_Å": {"La–S": 3.09, "La–Sb": 3.15, "La–Te": 3.21}, "neighbours": {"La1": "1 S at 3.09 Å, 3 Sb (2 at 3.15 and 1 at 3.27 Å) and 2 Te at 3.21 Å", "La2": "2 S at 3.10 Å, 3 Sb (1 at 3.15 and 2 at 3.26 Å) and 1 Te at 3.21 Å", "Sb1": "6 La (4 at 3.26 and 2 at 3.27 Å) [octahedron]", "Sb2": "6 La at 3.15 Å [octahedron, angles 87 to 93°]", "Te": "6 La at 3.21 Å [TeLa₆ octahedron]", "S": "6 La (2 at 3.09 and 4 at 3.10 Å) [SLa₆ octahedron, angles 87 to 93°]"}, "lowest_mixture_of_other_formulas": [{"formula": "La3Sb2Te", "space_group": "Immm", "share_of_atoms": 0.75, "formation_energy_eV_per_atom": -1.672, "structure_is_from": "Alexandria"}, {"formula": "LaS", "space_group": "Fm-3m", "share_of_atoms": 0.25, "formation_energy_eV_per_atom": -2.466, "structure_is_from": "the Materials Project"}], "energy_above_that_mixture_meV_per_atom": 61}, "notes_on_the_results": {"notes": ["Through its 2 Te and 1 S, La1 shares edges with 3 La, and corners with 9 La (La–S/Te–La 89 to 180°). Through its 1 Te and 2 S, La2 shares edges with 3 La, and corners with 9 La (La–S/Te–La 89 to 180°). That count leaves out Sb.", "No lower state came from starting with parallel spins."], "on_the_method": {"known_error": "On compounds with a large volume per atom in our tests, it missed measured formation enthalpies by 0.06 eV per atom and volumes by 1.7% on average. Its competing phases and elements may have used any of our builds. Put on one zero, their energies agreed within 0.13 meV per atom in nine of ten, but about one magnetic run in fifty ended in another state."}}, "run_times": {"relaxation_and_ground_state": ["The learned potential PET-MAD, first guess at the structure, which DFT may not use (16 atoms): 12 s on 4 vCPUs (Intel Xeon).", "r²SCAN+rVV10 single point, 2 runs (16 atoms): 24 s (72 k-points, light settings) and 39 s (16 k-points, spin-polarised) on 4 vCPUs (Intel Xeon).", "r²SCAN+rVV10 single point, 3 runs (16 atoms): from 8 s (72 k-points, spin-polarised, light settings) to 15 s (200 k-points) on 16 vCPUs, summing to 38 s.", "r²SCAN+rVV10 relaxation, 2 runs (16 atoms, 4 steps): 23 s (200 k-points) and 25 s (72 k-points) on 16 vCPUs (Intel Xeon).", "r²SCAN+rVV10 single point with band energies (16 atoms, 108 k-points, bands at 98 k-points): 27 s on 16 vCPUs (AMD EPYC).", "r²SCAN+rVV10 single point with density of states (16 atoms, 48 k-points, 384-point k-mesh for the density of states): 16 s on 16 vCPUs (AMD EPYC).", "r²SCAN+rVV10+SOC single point with density of states (16 atoms, 48 k-points, 384-point k-mesh for the density of states): 1.7 min on 16 vCPUs (AMD EPYC).", "Together these used 66 vCPU-minutes."]}}